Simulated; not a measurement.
{"formula": "Pu2F5", "space_group": "C2/c", "property": "refractive index and optical absorption", "method": {"name": "r²SCAN by independent particles, moved to HSE06's gap, without excitons, local fields, phonons or spin–orbit coupling", "program": "dft", "known_error": "We have no test on magnets, and in our tests on 54 other crystals with direct gaps over 1.2 eV, it missed the refractive index measured below the gap by 3% on average."}, "notes": ["Spin–orbit coupling, which is left out, splits a partly filled f shell, and may change the gap and this spectrum markedly.", "The onsets share the error of HSE06's gap. We have no test on such magnets, and in our tests on four magnetic dioxides of actinides HSE06 missed the measured gap by 0.3 eV on average.", "The remaining notes are on the crystal's structure and ground state.", "A partly filled 5f shell has several states in r²SCAN, and a calculation can end in one that is up to 0.1 eV per atom above the lowest, with another gap and another ranking of the magnetic orders.", "r²SCAN puts the filled 5f levels of plutonium too high and the empty ones too low, so the real gap may be much wider than r²SCAN's, as it was by 1.5 to 2 eV in our tests of three dioxides.", "r²SCAN can choose the wrong magnetic order, or give one to a crystal that really has none."], "caution": "Some of these results are doubtful; see the notes after them.", "values": {"refractive_index_at_long_wavelengths": 2.12, "electronic_permittivity": 4.58, "refractive_index_at_589_nm": 1.07, "refractive_index_at_589_nm_by_polarisation": {"at 24° from a": 0.74, "along b": 0.66, "at 13° from c": 1.81}, "birefringence_at_long_wavelengths": 0.72, "birefringence_at_589_nm": 1.15, "abbe_number": null, "onset_of_direct_absorption_at_1_per_μm_eV": 1.53, "onset_above_band_gap_eV": 0.01, "onset_of_direct_absorption_at_10_per_μm_eV": 1.53, "direct_absorption_at_589_nm_per_μm": 29, "efficiency_of_an_ideal_solar_cell_0.5_μm_thick_by_direct_absorption_percent": 27.6}, "structure": {"cell": {"a": 13.014, "b": 4.615, "c": 6.964, "beta": 100.29}, "sites": [["Pu", "8f", 0.1104, 0.1851, 0.0807], ["F", "4e", 0, 0.8484, 0.25], ["F", "8f", 0.0796, 0.3223, 0.4319], ["F", "8f", 0.2222, 0.0806, 0.8417]], "relaxed_in": "r²SCAN", "starting_structure": "a calculated one from the Alexandria database"}, "ground_state": {"method": "r²SCAN", "program": "dft", "energy_above_hull_meV_per_atom": 30, "magnetic_order": "antiferromagnetic"}, "notes_on_the_results": {"notes": ["Every transition is moved up by 0.94 eV, which makes the least direct gap 1.53 eV, as in HSE06. That is also its band gap, to within 0.02 eV.", "The transition across r²SCAN's least direct gap is weak: its Kane energy 2|p|²/m is 0.02 eV, as a mean over polarisations. Several states lie at each end, and the Kane energy is summed over those at one end. No transition at that point up to 3.0 eV higher has a mean Kane energy of 1 eV. But absorption is strong just above that gap, so the transition across the least direct gap doesn't describe the edge.", "Some polarisation reaches 1 per μm at 1.53 eV, but from 3.02 to 3.28 eV none does, and only at 3.33 eV do they all. The first polarisation lies at 23° from a and the last at 3° from a, 26° apart. In between, the strongest absorption falls back to 0.10 per μm, at 2.24 eV.", "Up to 9 eV, the mean ε₂, smoothed by 0.1 eV, has 6 peaks, of which the lowest in energy and the most prominent are 4.6 at 1.6 eV, 10 at 1.9 eV, 1.2 at 4.3 eV and 1.6 at 5.3 eV.", "Light of 589 nm lies above the direct gap, so the index there is the real part of a complex one, which we haven't tested and which can change fast with the wavelength. The mean index doesn't rise from 656 nm to 486, where it is 4.48 and 1.16, so it has no Abbe number.", "The mean indices, the absorption, its onsets and the efficiency are from n and k averaged over the three principal polarisations, whose permittivities are the eigenvalues of the complex tensor. The electronic permittivity is the mean of those eigenvalues in the static limit, and so needn't be the mean index squared. At 589 nm the three polarisations have indices of 0.66, 0.75 and 1.81, and coefficients 4πk/λ of 29, 58 and 0.22 per μm. The onsets that are given for single polarisations are for linear ones, which needn't be these. Where the polarisations differ much, a real film or powder can be far from their mean, depending on its grains' size and orientation. For the second polarisation, ε₁ is negative, and a flat face would reflect 71% of the light, so the coefficient says how fast light dies away inside the crystal, and not how much of a beam is absorbed. Strong transitions at lower photon energies push at least one polarisation's ε₁ near or below zero there. Local fields and those transitions' lifetimes would move and weaken that resonance, so the values at this wavelength are only rough.", "Sunlight (AM1.5G) offers 28.3 mA/cm² above the band gap of 1.52 eV, of which a film 500 nm thick on a mirror, with no reflection at its front, absorbs 24.6. With only the radiative loss of a perfect absorber with that gap, a film's efficiency would be 27.6%. That is as uncertain as the absorption near the edge.", "At photon energies where a polarisation has a negative ε₁ and an ε₂ under 0.05, it reflects light and hardly absorbs it, so its k counts as zero in the absorption, the onsets and the efficiency. That holds for a uniform film, and for these smeared lines, which have no far tails. Lines with tails could absorb much of that light, and so could a film of very fine grains, unless all three ε₁ are negative. Counting that k would raise the efficiency from 27.6 to 29.1%.", "The shift exceeds the gap that it corrects, so the strength of the absorption near the edge is uncertain. Where that absorption is strong, the index is uncertain too, even at long wavelengths. In a magnet one shift for all transitions is crude, and those within an ion's own shell, which colour many such crystals, are missing. With Pu, spin–orbit coupling could lower the edge by anything from almost nothing to about 1.2 eV, and no value from this spectrum is corrected for that. If p, d or f levels of Pu form a band edge, spin–orbit coupling mixes them, which can brighten a weak or forbidden transition, though not one that parity forbids, and can shrink the spread between polarisations. r²SCAN misplaces the f levels of Pu, so the transitions from or to them are unreliable.", "The remaining notes are on the crystal's structure and ground state.", "Another structure of this formula, one from Alexandria in space group Ibam, lies 30 meV per atom below the crystal.", "The ground state's moments on plutonium are the spins alone, without the orbital moments that spin–orbit coupling brings. The real moments on plutonium, and their order, may be quite different, or they may vanish.", "The ground state's band edges weren't searched for again with spin–orbit coupling, so its gap with that may be too wide."]}, "run_times": {"this_property": ["HSE06 single point with band energies, 2 runs (28 atoms, 18 k-points, bands at 7 k-points, spin-polarised): 12 to 17 min each on 16 vCPUs.", "PBEsol+U single point, 2 runs (28 atoms, 8 k-points, spin-polarised): 41 s to 2.4 min each on 4 vCPUs (Intel Xeon).", "PBEsol+U search for the lowest filling of the orbitals (28 atoms, 8 k-points, spin-polarised, light settings): 5.2 min on 4 vCPUs (Intel Xeon).", "r²SCAN single point with independent-particle optics, 2 runs (28 atoms, 96 k-points, spin-polarised): 2.2 min (1 k-point for the optics, 133 empty bands) and 78 min (183 empty bands, k·p interpolation between the k-points) on 16 vCPUs.", "Together these used 30 vCPU-hours."]}}